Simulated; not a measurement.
{"material": "HfAl₃ on SiGe(001)", "family": "metallic compounds on silicon and germanium", "design": {"semiconductor": "SiGe", "face": "(001)", "contact": "HfAl3"}, "name": "HfAl₃ on SiGe(001)", "semiconductor": "SiGe", "semiconductor_face": "(001)", "contact": "HfAl3", "contact_structure": "D0₂₃", "contact_space_group": "I4/mmm", "spin": "none, so any magnetic order is left out", "terminating_element": null, "segregated_element": null, "method": "Periodic cells of alternating semiconductor and contact, each with two interfaces and its own orientation of the contact, which takes the strain. The learned potential PET-MAD chose each cell's endings and arrangement. Our DFT code then relaxed all but the semiconductor's middle in r²SCAN (PAW, 480 eV). A barrier joins r²SCAN's Fermi level to the bulk's HSE06 band edges through the electrostatic potential in that middle, with spin–orbit coupling in the valence edge. It and the interface energy are means of the cell's two interfaces. The interface energy is against the bulk semiconductor and the strained contact, whose strain energy is the learned potential's, at the chemical potentials given, which are in the middle of any range that is left free, and against the pure element for any added atoms. That with no reservoir has each cell at the potentials that favour it least, of those that the two crystals allow. A relaxation has settled once its forces are under 0.12 eV/Å and the next step promises under 0.03 eV, or once they are under 0.35 eV/Å and two steps have gained under 0.03 eV.", "check_against_measurements": {"summary": "This method failed its comparison with measurements on such contacts. Against published barriers of 12 compound contacts on Si and Ge, half of them sputtered nitrides and most with one reading, it was 0.30 eV off (root mean square). The difference between two contacts was 0.36 eV off, which is worse than the 0.26 eV of predicting none, and had the right sign in only 7 of 18 pairs that differ by 0.2 eV or more. Three of the nitrides, including the worst miss, had an amorphous layer at the interface, which the calculation lacks, but it fails without them too. SiGe and interface energies are unchecked. So these values are this method's, and aren't known to be a real contact's.", "properties": {}}, "notes": ["with one cell, the barrier is that of the arrangement found, and another search could give a different one", "every interface is clean and at 0 K; the search lets the outer 3 to 4 Å of each crystal mix, which for a reactive metal can take up most or all of the contact, as that may be only 11 Å thick", "the search is short and can miss the lowest arrangement, and the barriers have no image lowering or band bending", "the k-mesh is shifted to leave out the zone's centre, so states at a band's very edge aren't sampled; a negative barrier means that the Fermi level lies in the band, and its size is rough", "VASP supplied the band edges' small steps from the k-mesh to the true extrema, and the spin–orbit shift", "SiGe is an ordered crystal, which stands for the alloy with equal parts"], "electron_barrier_eV": 0.39, "hole_barrier_eV": 0.64, "hse06_band_gap_eV": 1.03, "interface_energy_J_per_m2": 0.76, "interface_energy_with_no_reservoir_J_per_m2": 0.84, "values_are": "means over the cells", "cells_without_a_result": 0, "barrier_standard_error_eV": 0.14, "barrier_standard_error_is": "from the 0.14 eV by which such a contact's cells usually scatter", "chemical_potentials_against_the_elements_eV": {"Si": 0.01, "Ge": 0.01, "Hf": -0.89, "Al": -0.29}, "cells": [{"contact_face": "(001)", "contact_strains_percent": [-1.4, -1.4], "area_angstrom2": 61.5, "formula": "Al46Ge34Hf16Si32", "electron_barrier_eV": 0.39, "hole_barrier_eV": 0.64, "interface_energy_J_per_m2": 0.76, "rough_electron_barriers_at_the_semiconductors_upper_and_lower_faces_from_the_field_in_its_middle_eV": [0.52, 0.26], "k_mesh": [4, 4, 1], "largest_force_eV_per_angstrom": 0.027, "relaxation_settled": true, "thickest_mixed_layer_angstrom": 0.0, "contact_atoms": 62, "contact_atoms_over_3.6_angstrom_from_the_semiconductors": 42, "structure_from_the_learned_potential": {"lattice_angstrom": [[7.841, 0.0, 0.0], [0.0, 7.841, 0.0], [0.002, 0.001, 39.59]], "species": ["Al", "Al", "Al", "Al", "Al", "Al", "Al", "Al", "Al", "Al", "Si", "Hf", "Hf", "Hf", "Hf", "Ge", "Si", "Si", "Si", "Ge", "Ge", "Ge", "Ge", "Ge", "Si", "Si", "Si", "Si", "Ge", "Ge", "Ge", "Ge", "Si", "Si", "Si", "Si", "Ge", "Ge", "Ge", "Ge", "Si", "Si", "Si", "Si", "Ge", "Ge", "Ge", "Ge", "Si", "Si", "Si", "Si", "Ge", "Ge", "Ge", "Ge", "Si", "Si", "Si", "Si", "Ge", "Ge", "Ge", "Ge", "Si", "Si", "Si", "Si", "Ge", "Ge", "Ge", "Ge", "Si", "Si", "Si", "Si", "Ge", "Ge", "Ge", "Ge", "Al", "Al", "Al", "Al", "Al", "Al", "Al", "Al", "Hf", "Hf", "Hf", "Hf", "Al", "Al", "Al", "Al", "Al", "Al", "Al", "Al", "Al", "Al", "Al", "Al", "Al", "Al", "Al", "Al", "Hf", "Hf", "Hf", "Hf", "Al", "Al", "Al", "Al", "Al", "Al", "Al", "Al", "Hf", "Hf", "Hf", "Hf", "Al", "Al", "Al", "Al"], "cartesian_positions_angstrom": [[3.92, 3.925, -13.076], [3.92, 7.84, -13.077], [2.009, 5.884, -13.049], [5.832, 5.885, -13.047], [5.83, 1.964, -13.046], [2.006, 1.964, -13.044], [-0.003, 3.921, -13.036], [-0.003, 0.003, -13.035], [0.01, 5.884, -11.163], [-0.003, 1.962, -11.156], [3.911, 5.884, -10.859], [5.753, 7.838, -10.762], [5.753, 3.93, -10.762], [2.083, 3.928, -10.76], [2.084, 7.84, -10.76], [3.921, 1.964, -10.731], [6.637, 1.959, -8.906], [1.275, 5.88, -8.905], [1.203, 1.959, -8.903], [6.649, 5.881, -8.855], [1.944, 0.004, -7.647], [1.944, 3.912, -7.648], [5.893, 3.879, -7.622], [5.891, 0.04, -7.622], [3.911, 3.919, -6.283], [3.91, 0.004, -6.283], [0.004, 3.919, -6.218], [0.004, 0.004, -6.218], [3.921, 5.881, -4.852], [3.921, 1.96, -4.852], [0.0, 5.881, -4.852], [0.0, 1.96, -4.852], [5.881, 1.96, -3.465], [5.881, 5.881, -3.465], [1.96, 1.96, -3.465], [1.96, 5.881, -3.465], [5.881, 3.921, -2.079], [5.881, 0.0, -2.079], [1.96, 3.921, -2.079], [1.96, 0.0, -2.079], [0.0, 0.0, -0.693], [0.0, 3.921, -0.693], [3.921, 0.0, -0.693], [3.921, 3.921, -0.693], [0.0, 1.96, 0.693], [0.0, 5.881, 0.693], [3.921, 1.96, 0.693], [3.921, 5.881, 0.693], [1.96, 5.881, 2.079], [1.96, 1.96, 2.079], [5.881, 5.881, 2.079], [5.881, 1.96, 2.079], [1.96, 0.0, 3.465], [1.96, 3.921, 3.465], [5.881, 0.0, 3.465], [5.881, 3.921, 3.465], [3.921, 3.921, 4.852], [3.921, 0.0, 4.852], [7.841, 3.921, 4.852], [7.841, 0.0, 4.852], [3.92, 5.88, 6.244], [3.92, 1.959, 6.243], [7.841, 5.88, 6.243], [7.841, 1.959, 6.243], [5.88, 1.956, 7.636], [5.88, 5.877, 7.636], [1.959, 5.877, 7.636], [1.959, 1.956, 7.636], [5.881, 3.915, 9.024], [1.961, 7.836, 9.024], [5.881, 7.836, 9.024], [1.961, 3.915, 9.024], [-0.0, 7.835, 10.419], [3.92, 3.914, 10.42], [-0.0, 3.914, 10.419], [3.92, 7.835, 10.42], [7.839, 1.954, 11.848], [3.918, 1.954, 11.848], [-0.003, 5.874, 11.848], [3.918, 5.874, 11.848], [5.877, 5.881, 13.554], [1.956, 5.881, 13.554], [1.956, 1.96, 13.554], [5.877, 1.96, 13.554], [3.92, 3.921, 13.754], [-0.001, 3.921, 13.754], [3.92, 7.842, 13.754], [-0.001, 7.842, 13.754], [1.961, 3.922, 15.716], [1.961, 0.001, 15.716], [5.881, 3.922, 15.716], [5.881, 0.001, 15.715], [3.921, 5.881, 15.87], [3.921, 1.96, 15.87], [0.0, 5.881, 15.87], [0.0, 1.96, 15.87], [-0.003, 3.923, 17.964], [-0.003, 0.003, 17.964], [3.918, 3.923, 17.965], [3.918, 0.003, 17.965], [5.878, 1.962, 17.958], [5.878, 5.882, 17.958], [1.958, 1.962, 17.958], [1.958, 5.882, 17.958], [5.879, 3.923, 20.111], [5.879, 0.002, 20.111], [1.957, 3.923, 20.111], [1.957, 0.002, 20.111], [-0.002, 1.963, 20.198], [-0.002, 5.883, 20.198], [3.918, 1.963, 20.202], [3.918, 5.883, 20.202], [3.917, 3.92, 22.246], [3.917, 7.844, 22.246], [-0.004, 3.922, 22.254], [-0.004, 7.843, 22.254], [5.886, 5.882, 22.251], [5.885, 1.962, 22.253], [1.95, 5.882, 22.251], [1.951, 1.962, 22.253], [3.922, 5.883, 24.286], [3.922, 1.963, 24.297], [0.002, 5.883, 24.323], [0.002, 1.963, 24.325], [5.881, 3.922, 24.37], [5.881, 7.844, 24.37], [1.963, 3.922, 24.372], [1.963, 7.843, 24.373]]}, "structure_relaxed_in_r2scan": {"lattice_angstrom": [[7.841, 0.0, 0.0], [0.0, 7.841, 0.0], [-0.003, -0.001, 39.632]], "species": ["Al", "Al", "Al", "Al", "Al", "Al", "Al", "Al", "Al", "Al", "Si", "Hf", "Hf", "Hf", "Hf", "Ge", "Si", "Si", "Si", "Ge", "Ge", "Ge", "Ge", "Ge", "Si", "Si", "Si", "Si", "Ge", "Ge", "Ge", "Ge", "Si", "Si", "Si", "Si", "Ge", "Ge", "Ge", "Ge", "Si", "Si", "Si", "Si", "Ge", "Ge", "Ge", "Ge", "Si", "Si", "Si", "Si", "Ge", "Ge", "Ge", "Ge", "Si", "Si", "Si", "Si", "Ge", "Ge", "Ge", "Ge", "Si", "Si", "Si", "Si", "Ge", "Ge", "Ge", "Ge", "Si", "Si", "Si", "Si", "Ge", "Ge", "Ge", "Ge", "Al", "Al", "Al", "Al", "Al", "Al", "Al", "Al", "Hf", "Hf", "Hf", "Hf", "Al", "Al", "Al", "Al", "Al", "Al", "Al", "Al", "Al", "Al", "Al", "Al", "Al", "Al", "Al", "Al", "Hf", "Hf", "Hf", "Hf", "Al", "Al", "Al", "Al", "Al", "Al", "Al", "Al", "Hf", "Hf", "Hf", "Hf", "Al", "Al", "Al", "Al"], "cartesian_positions_angstrom": [[3.921, 3.921, -13.097], [3.921, 7.843, -13.097], [2.013, 5.882, -13.056], [5.832, 5.882, -13.054], [5.834, 1.961, -13.054], [2.007, 1.961, -13.056], [0.0, 3.921, -13.094], [0.001, 0.002, -13.094], [0.008, 5.882, -11.192], [-0.001, 1.961, -11.188], [3.915, 5.882, -10.788], [5.766, 7.836, -10.767], [5.766, 3.927, -10.767], [2.072, 3.928, -10.764], [2.072, 7.835, -10.764], [3.92, 1.961, -10.62], [6.659, 1.961, -8.894], [1.241, 5.881, -8.898], [1.182, 1.961, -8.887], [6.652, 5.881, -8.852], [1.938, 0.005, -7.65], [1.938, 3.916, -7.65], [5.891, 3.876, -7.624], [5.891, 0.045, -7.624], [3.909, 3.916, -6.268], [3.909, 0.005, -6.268], [-0.001, 3.919, -6.212], [-0.001, 0.002, -6.212], [3.921, 5.881, -4.852], [3.921, 1.96, -4.852], [0.0, 5.881, -4.852], [0.0, 1.96, -4.852], [5.881, 1.96, -3.465], [5.881, 5.881, -3.465], [1.96, 1.96, -3.465], [1.96, 5.881, -3.465], [5.881, 3.921, -2.079], [5.881, 0.0, -2.079], [1.96, 3.921, -2.079], [1.96, 0.0, -2.079], [0.0, 0.0, -0.693], [0.0, 3.921, -0.693], [3.921, 0.0, -0.693], [3.921, 3.921, -0.693], [0.0, 1.96, 0.693], [0.0, 5.881, 0.693], [3.921, 1.96, 0.693], [3.921, 5.881, 0.693], [1.96, 5.881, 2.079], [1.96, 1.96, 2.079], [5.881, 5.881, 2.079], [5.881, 1.96, 2.079], [1.96, 0.0, 3.465], [1.96, 3.921, 3.465], [5.881, 0.0, 3.465], [5.881, 3.921, 3.465], [3.921, 3.921, 4.852], [3.921, 0.0, 4.852], [7.841, 3.921, 4.852], [7.841, 0.0, 4.852], [3.92, 5.881, 6.241], [3.92, 1.96, 6.241], [7.84, 5.881, 6.241], [7.84, 1.96, 6.241], [5.88, 1.958, 7.631], [5.88, 5.879, 7.631], [1.96, 5.879, 7.631], [1.96, 1.958, 7.631], [5.879, 3.919, 9.013], [1.959, 7.839, 9.013], [5.879, 7.839, 9.013], [1.959, 3.919, 9.013], [-0.002, 7.839, 10.414], [3.919, 3.919, 10.415], [-0.002, 3.918, 10.414], [3.919, 7.839, 10.415], [7.839, 1.958, 11.877], [3.918, 1.958, 11.878], [-0.003, 5.879, 11.877], [3.918, 5.879, 11.878], [5.879, 5.88, 13.59], [1.957, 5.88, 13.59], [1.957, 1.959, 13.589], [5.878, 1.959, 13.589], [3.918, 3.92, 13.761], [-0.003, 3.92, 13.76], [3.918, 7.841, 13.761], [-0.003, 7.84, 13.76], [1.958, 3.92, 15.76], [1.958, -0.0, 15.76], [5.878, 3.92, 15.76], [5.878, -0.0, 15.76], [3.918, 5.88, 15.904], [3.918, 1.96, 15.904], [-0.003, 5.88, 15.898], [-0.003, 1.96, 15.898], [-0.003, 3.92, 17.99], [-0.003, -0.0, 17.99], [3.918, 3.92, 17.993], [3.918, -0.0, 17.993], [5.875, 1.96, 17.977], [5.876, 5.88, 17.976], [1.96, 1.96, 17.976], [1.96, 5.88, 17.976], [5.878, 3.92, 20.12], [5.878, -0.0, 20.12], [1.957, 3.92, 20.121], [1.957, -0.0, 20.121], [-0.003, 1.96, 20.234], [-0.003, 5.881, 20.235], [3.918, 1.96, 20.235], [3.917, 5.881, 20.238], [3.918, 3.918, 22.274], [3.918, 7.843, 22.274], [-0.003, 3.92, 22.275], [-0.003, 7.841, 22.275], [5.883, 5.88, 22.277], [5.881, 1.96, 22.277], [1.952, 5.88, 22.277], [1.954, 1.96, 22.276], [3.919, 5.88, 24.32], [3.917, 1.96, 24.33], [-0.004, 5.88, 24.334], [-0.003, 1.96, 24.333], [5.874, 3.92, 24.399], [5.874, 7.841, 24.399], [1.961, 3.921, 24.4], [1.961, 7.84, 24.4]]}}], "notes_on_the_results": {"notes": ["the search could add or remove atoms at the chemical potentials given, as if from a reservoir, and the interface energy includes what that gained; had the two crystals been their only source, with pure elements left over, the same cells would give 0.84 J/m², or less if those elements reacted in turn"]}, "run_times": ["structure search with the learned potential PET-MAD, 2 runs (128 to 173 atoms): 904 to 953 s each on 16 vCPUs (AMD EPYC).", "r²SCAN relaxation in our DFT code (128 atoms): 96 s on 16 vCPUs (AMD EPYC).", "r²SCAN single point in our DFT code (128 atoms): 529 s on 16 vCPUs (AMD EPYC)."]}